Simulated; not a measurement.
{"material": "AlN with Sc on 27.1% of the cation sites, as a (0001) film at -1% biaxial strain", "series": ["AlN with n Sc on cation sites, in a cell of 48 formula units, as a film at -1% strain: the number n changes", "AlN with 13 Sc on cation sites, in a cell of 48 formula units, as a film: the strain changes"], "method": "Plane-wave PAW DFT in our DFT code, with static nuclei, in a neutral periodic cell of 48 formula units, Al35Sc13N48. Structures were searched with the learned potential PET-MAD, which also proposed the steps, and relaxed on r²SCAN+rVV10's forces at the k-point (¼, ¼, ¼). Values in r²SCAN, PBEsol and LDA are each relaxed again in that functional, on its own lattice, and HSE06's are single points on the r²SCAN+rVV10 structures. Energies, gaps and charges are taken on four k-points that include Γ, after a search for lower electronic states, which also tries spin in the main method, and in the others if the gap is narrow. A gap is between the last filled and the first empty level there, a defect's included. The smooth cutoff is centred at 570 eV, or 510 eV in HSE06. The film is a bulk cell with no surfaces, whose plane is held at this strain from the same composition's stress-free wurtzite phase (positive is tensile). Its height is free. The cations are in one fixed quasi-random arrangement. Coordinations are Hoppe's effective ones, with their weighted bond lengths. The layered structure is the wurtzite's own cell, relaxed with each column's mean buckling held at zero, so it needn't be a minimum. Two cells' levels are lined up by the mean electrostatic potential at their N atoms. There is no vibrational, surface or interface energy.", "known_errors": ["The checks against measurements give mean differences, for r²SCAN+rVV10 unless another method is named. Our marks were set beforehand. A value's is in brackets, and changes between compositions or stresses have to be within 50% of their size, with 80% going the right way.", "The lattice constant a, against AlScN and GaScN films: 0.8% off on 13 values (mark 1%); the changes are 31% off; 9 of 9 go the right way. This met our marks.", "The ratio c/a, against AlScN, AlBN, GaScN and ZnMgO films: 0.9% off on 20 values (mark 1.5%); the changes are 33% off; 12 of 12 go the right way. This met our marks.", "The HSE06 gap, against AlScN, AlBN, AlYN and ZnMgO films: 12% off on 13 values (mark 10%); the changes are 39% off; 7 of 8 go the right way. This missed our marks.", "The dopant's share past which rock salt is lower than wurtzite, against where it first appears in films: 33% off on 4 values (mark 25%). This missed our marks. It's 49% against 35 to 40% in AlScN, 37% against 58% in ZnMgO, and 19% against 30% in AlCrN.", "Other dopants weren't checked, nor the effects of vacancies or strain.", "VASP's r²SCAN+rVV10 differs by 1% on 7 energies (of 339 meV per formula unit on average).", "In undoped crystals, on 33 energies (of 350 meV per formula unit on average), the differences from the RPA are 3% for r²SCAN+rVV10, 5% for r²SCAN, 9% for PBEsol, 6% for LDA and 4% for HSE06.", "A doped cell's stress-free phases are searched twice, the second time harder. So a lower form may remain.", "Another quasi-random arrangement of the dopants changed 36 energies between phases by 5% on average, and 27 meV per formula unit at most."], "energy_over_the_wurtzite_phase_meV_per_formula_unit": {"layered hexagonal (held flat)": {"r²SCAN+rVV10": 348.3, "r²SCAN": 357.1, "PBEsol": 303.5, "LDA": 301.5, "HSE06": 345.3, "methods_agree_on_the_sign": "yes"}}, "lowest_of_these": {"r²SCAN+rVV10": "wurtzite", "r²SCAN": "wurtzite", "PBEsol": "wurtzite", "LDA": "wurtzite", "HSE06": "wurtzite"}, "changes": {"from": "AlN with Sc on 27.1% of the cation sites, as a (0001) film at 0% biaxial strain", "the layered hexagonal (held flat) phase's energy over the wurtzite phase's, in meV per formula unit": {"r²SCAN+rVV10": 74.7, "r²SCAN": 73.8, "PBEsol": 72.4, "LDA": 75.0, "HSE06": 73.7, "methods_agree_on_the_sign": "yes"}, "the wurtzite phase's gap, in eV": {"r²SCAN+rVV10": 0.11, "r²SCAN": 0.1, "PBEsol": 0.17, "LDA": 0.19, "HSE06": 0.13, "methods_agree_on_the_sign": "yes"}, "the wurtzite phase's last filled and first empty levels, in eV": {"HSE06": [-0.14, 0.0]}}, "phases": {"wurtzite": {"search": "PET-MAD relaxed 17 starts, of which 17 kept this phase, and r²SCAN+rVV10 refined 1.", "r²SCAN+rVV10": {"a_A": 3.196, "c_A": 5.059, "c_over_a": 1.583, "mean_u": 0.3865, "least_and_most_buckling_of_a_column_A": [0.38, 0.66], "volume_per_cation_site_A3": 22.38, "by_element": {"Al": {"coordination": 4.0, "bond_A": 1.896, "bader_charge_e": 2.5}, "Sc": {"coordination": 4.0, "bond_A": 2.062, "bader_charge_e": 1.88}, "N": {"coordination": 3.8, "bond_A": 1.926, "bader_charge_e": -2.33}}, "mean_stress_in_the_plane_GPa": -3.5}, "r²SCAN": {"a_A": 3.199, "c_A": 5.071}, "PBEsol": {"a_A": 3.202, "c_A": 5.054}, "LDA": {"a_A": 3.179, "c_A": 5.006}, "gap_eV": {"r²SCAN+rVV10": 4.03, "r²SCAN": 4.05, "PBEsol": 3.59, "LDA": 3.57, "HSE06": 4.93}}, "layered hexagonal (held flat)": {"r²SCAN+rVV10": {"a_A": 3.196, "c_A": 4.518, "c_over_a": 1.414, "mean_u": 0.5, "least_and_most_buckling_of_a_column_A": [0.0, 0.0], "volume_per_cation_site_A3": 19.99, "by_element": {"Al": {"coordination": 3.4, "bond_A": 1.824, "bader_charge_e": 2.52}, "Sc": {"coordination": 4.2, "bond_A": 2.016, "bader_charge_e": 1.84}, "N": {"coordination": 3.4, "bond_A": 1.861, "bader_charge_e": -2.34}}, "mean_stress_in_the_plane_GPa": -35.2}, "r²SCAN": {"a_A": 3.199, "c_A": 4.539}, "PBEsol": {"a_A": 3.202, "c_A": 4.497}, "LDA": {"a_A": 3.179, "c_A": 4.442}, "gap_eV": {"r²SCAN+rVV10": 2.0, "r²SCAN": 2.04, "PBEsol": 1.56, "LDA": 1.49, "HSE06": 2.77}, "last_filled_and_first_empty_levels'_shifts_from_the_wurtzite_phase_eV": {"HSE06": [1.65, -0.51]}}}, "r²SCAN+rVV10_structure_of_the_wurtzite_phase": {"cell_A": [[9.589, 0.0, 0.0], [0.0, 11.072, 0.0], [0.0, 0.0, 10.119]], "fractional_positions": {"Al": "0.0002 0.0086 0.9998; 0.1621 0.2515 0.0024; 0.9987 0.1639 0.2509; 0.1620 0.4126 0.2485; 0.9944 0.0026 0.5022; 0.1540 0.2534 0.5001; 0.9953 0.1694 0.7513; 0.1577 0.4153 0.7530; 0.0024 0.4964 0.9984; 0.0021 0.6693 0.2573; 0.1567 0.9199 0.2573; 0.9949 0.4978 0.5038; 0.1573 0.7531 0.5038; 0.9948 0.6631 0.7444; 0.1585 0.9193 0.7467; 0.3292 0.1725 0.2615; 0.5033 0.4095 0.2568; 0.5085 0.2486 0.4974; 0.3320 0.4948 0.0069; 0.5012 0.7469 0.9968; 0.5070 0.9207 0.2574; 0.5091 0.7514 0.5056; 0.5051 0.9135 0.7457; 0.8364 0.2495 0.9985; 0.6705 0.1617 0.2584; 0.6737 0.9986 0.5035; 0.8344 0.2496 0.5038; 0.6746 0.1653 0.7455; 0.8376 0.4163 0.7526; 0.6643 0.4991 0.9975; 0.8380 0.9196 0.2566; 0.6760 0.5003 0.5058; 0.8348 0.7509 0.5045; 0.6733 0.6682 0.7494; 0.8391 0.9196 0.7459", "Sc": "0.1588 0.7504 0.9952; 0.3308 0.9982 0.0062; 0.5020 0.2525 0.0051; 0.3329 0.9956 0.4846; 0.3279 0.1646 0.7374; 0.5043 0.4167 0.7425; 0.3325 0.6711 0.2445; 0.3279 0.4964 0.4878; 0.3318 0.6688 0.7447; 0.6716 0.0003 0.9949; 0.8363 0.4134 0.2444; 0.8361 0.7496 0.9931; 0.6676 0.6692 0.2493", "N": "0.9996 0.0030 0.1904; 0.1625 0.2478 0.1928; 0.9958 0.1650 0.4397; 0.1453 0.4112 0.4335; 0.9988 0.0070 0.6889; 0.1473 0.2570 0.6866; 0.0003 0.1715 0.9409; 0.1663 0.4145 0.9440; 0.0132 0.5098 0.1854; 0.1547 0.7603 0.1995; 0.9976 0.6629 0.4469; 0.1457 0.9125 0.4421; 0.9984 0.4991 0.6918; 0.1489 0.7566 0.6926; 0.9979 0.6497 0.9280; 0.1542 0.9262 0.9333; 0.3316 0.0027 0.2236; 0.5020 0.2434 0.2125; 0.3291 0.1840 0.4513; 0.5182 0.4132 0.4463; 0.3328 0.9826 0.6922; 0.5142 0.2405 0.6838; 0.3225 0.1724 0.9435; 0.4976 0.4259 0.9456; 0.3342 0.4834 0.2015; 0.5016 0.7673 0.1823; 0.3333 0.6832 0.4557; 0.5201 0.9103 0.4425; 0.3175 0.4921 0.6895; 0.5164 0.7522 0.6902; 0.3394 0.6585 0.9577; 0.4998 0.9050 0.9314; 0.6706 0.9999 0.2027; 0.8328 0.2352 0.1867; 0.6727 0.1630 0.4460; 0.8337 0.4142 0.4501; 0.6713 0.9994 0.6937; 0.8345 0.2519 0.6920; 0.6782 0.1745 0.9309; 0.8341 0.4154 0.9468; 0.6548 0.4933 0.1841; 0.8467 0.7576 0.1991; 0.6709 0.6646 0.4536; 0.8354 0.9159 0.4463; 0.6844 0.5070 0.6925; 0.8353 0.7535 0.6952; 0.6581 0.6602 0.9390; 0.8494 0.9242 0.9310"}}, "run_times": ["one phase's search with PET-MAD, and its r²SCAN+rVV10 relaxations in our DFT code (96 atoms): 152 s on 4 vCPUs (AMD EPYC).", "one phase's search with PET-MAD, and its r²SCAN+rVV10 relaxations in our DFT code (96 atoms): 166 s on 8 vCPUs (AMD EPYC).", "one phase's r²SCAN+rVV10 relaxations in our DFT code as a clamped film, with starts and steps from PET-MAD (96 atoms): 137 s on 4 vCPUs (AMD EPYC).", "one route's r²SCAN+rVV10 relaxations and elastic bands in our DFT code, with starts and steps from PET-MAD (96 atoms): 636 s on 4 vCPUs (AMD EPYC).", "r²SCAN+rVV10 single points in our DFT code, with a search for lower electronic states and Bader charges (96 atoms): 318 s on 16 vCPUs (AMD EPYC).", "the phases, bands and saddle relaxed again in r²SCAN, in our DFT code, with steps from PET-MAD (96 atoms): 561 s on 8 vCPUs (AMD EPYC).", "r²SCAN single points in our DFT code, with a search for lower electronic states (96 atoms): 139 s on 16 vCPUs (AMD EPYC).", "the phases, bands and saddle relaxed again in PBEsol, in our DFT code, with steps from PET-MAD (96 atoms): 405 s on 8 vCPUs (AMD EPYC).", "PBEsol single points in our DFT code, with a search for lower electronic states (96 atoms): 41 s on 16 vCPUs (AMD EPYC).", "the phases, bands and saddle relaxed again in LDA, in our DFT code, with steps from PET-MAD (96 atoms): 505 s on 8 vCPUs (AMD EPYC).", "LDA single points in our DFT code, with a search for lower electronic states (96 atoms): 33 s on 16 vCPUs (AMD EPYC).", "HSE06 single points in our DFT code, with a search for lower electronic states (96 atoms): 25 s on one H200."]}